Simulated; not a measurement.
{"formula": "BaCo3(P2O7)2", "space_group": "P2_1/c", "property": "band gap and magnetic moments under pressure", "method": {"name": "r²SCAN+U (U = 2.3 eV on Co), from cells of slightly less and more volume with the shape and atoms relaxed, at 0 K", "program": "dft", "known_error": "In our tests of r²SCAN on nine mostly stiff crystals without moments, the gap's dE/d ln V was on average 1.0 eV from the measured one and its dE/dP 7 meV per GPa, though a soft crystal's error per GPa can be many times that, and those tests say nothing of a magnet's slopes."}, "notes": ["The remaining notes are on the crystal's structure and ground state.", "In our tests on oxides, the gap in r²SCAN with a U missed measured ones by 0.5 eV on average, and was about as often too wide as too narrow.", "r²SCAN+U can choose the wrong magnetic order, or give one to a crystal that really has none."], "caution": "Some of these results are doubtful; see the notes after them.", "values": {"gap_slope_with_pressure_meV_per_GPa": -0.1, "gap_slope_with_log_volume_eV": 0.01, "least_direct_gap_slope_with_log_volume_eV": 0.0, "log_moment_slope_with_log_volume": 0.0, "hydrostatic_bulk_modulus_GPa": 89.4}, "structure": {"cell": {"a": 7.598, "b": 7.847, "c": 9.68, "beta": 112.83}, "sites": [["Ba", "2a", 0, 0, 0], ["Co", "2b", 0.5, 0, 0], ["Co", "4e", 0.3158, 0.123, 0.4739], ["P", "4e", 0.1103, 0.0478, 0.6991], ["P", "4e", 0.3996, 0.703, 0.1964], ["O", "4e", 0.0897, 0.5076, 0.8105], ["O", "4e", 0.1265, 0.165, 0.5812], ["O", "4e", 0.1926, 0.6358, 0.1792], ["O", "4e", 0.2343, 0.1106, 0.8586], ["O", "4e", 0.361, 0.6268, 0.6176], ["O", "4e", 0.4784, 0.5765, 0.1149], ["O", "4e", 0.49, 0.2078, 0.134]], "relaxed_in": "r²SCAN+U (U = 2.3 eV on Co)", "starting_structure": "a measured one from the Crystallography Open Database"}, "ground_state": {"method": "r²SCAN+U", "program": "dft", "energy_above_hull_meV_per_atom": 0, "band_gap_eV": 3.63, "magnetic_order": "antiferromagnetic"}, "notes_on_the_results": {"notes": ["With 2% less and more volume (steps of 0.02 in ln V), and the shape and atoms relaxed, in the same magnetic order, the pressure changes by +1.90 and −1.68 GPa, which is a bulk modulus of 89.4 GPa. Each 1% of volume changes a by 0.30%, b by 0.50% and c by 0.26%, and the angles too.", "The r²SCAN+U gap changes by −1 meV when squeezed and by −1 meV when stretched, so dE/d ln V is 0.01 eV and dE/dP is −0.1 meV per GPa. The two sides differ, so that slope is rough.", "The least direct gap changes by 0 meV when squeezed and by 0 meV when stretched, so its dE/d ln V is 0.00 eV and its dE/dP is 0.0 meV per GPa.", "The integral of the spin density's size, which is 0.41 μB per atom, changes by −0.01% when squeezed and by +0.01% when stretched, so d ln m/d ln V is 0.00.", "A slope of under 1 eV in the volume is within the method's error, so even its sign is unsure."]}, "run_times": {"this_property": ["r²SCAN+U relaxation in a fixed cell, 7 runs (44 atoms, 80 k-points, spin-polarised): from 6.3 min (4 steps) to 11 min (5 steps) on 16 vCPUs (AMD EPYC), summing to 65 min.", "r²SCAN+U single point with band energies, 3 runs (44 atoms, 80 k-points, spin-polarised): from 2.6 min (bands at 68 k-points) to 3.6 min (bands at 41 k-points) on 16 vCPUs (AMD EPYC), summing to 9.6 min.", "Together these used 20 vCPU-hours."]}}